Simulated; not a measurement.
{"material": "amorphous Zr₀.₉Ti₀.₁O₂ on monolayer MoSe₂", "family": "amorphous insulators on monolayer channels", "design": {"channel": "MoSe2", "host": "Zr", "guest": "Ti", "share": 0.1, "nitrogen": 0}, "what": "one periodic stack of amorphous Zr₀.₉Ti₀.₁O₂ and monolayer MoSe₂, with two interfaces", "formula": "Mo12Ti4Zr36H8O84Se24", "method": "A stack is periodic, with one perfect trigonal prismatic sheet of 12 formula units between the two faces of a film of the insulator. The film was melted and quenched alone by the learned potential PET-MAD, with every mass set to 25 u, and four hydrogens on each face, which extra anions balance (two H₂O in an oxide). Restraints kept it within 21 Å, the anions apart, and each hydrogen on an anion near its face. That potential, with D3's dispersion, laid the sheet on the film and set the stack's height. Then r²SCAN+rVV10 relaxed its atoms for up to about eight steps at Γ, and r²SCAN at one other k-point lined up the sheet and the film's middle by the potentials at their atoms. The insulator's edges are medians over 6 cells of the glass alone, which PET-MAD quenched and r²SCAN relaxed. They are from PBE0 with 1/ε∞ of exact exchange, in one snapshot of PET-MAD's zero-point and 300 K vibrations. The sheet is cut from the 2H crystal, as r²SCAN+rVV10 relaxes that. Its edges are the free sheet's in HSE06, each moved as spin–orbit coupling moves r²SCAN's. The code is our DFT code, but for the crystal, the spin–orbit shifts and the glass's ε∞, which are VASP's.", "check_against_measurements": {"summary": "This method failed its check, against 20 barriers for holes by photoemission on MoS₂ and WS₂ of one or more layers. A change of insulator was 1.31 eV off (root mean square), where 0.5 was allowed and predicting no change gives 1.28. The values were 1.0 eV off, and the worst, one each of TiO₂ and ZnO, 2.5 eV. Three changes of channel on silica were 0.95 eV off, against 0.57. Six conduction edges by internal photoemission were from 0.4 eV too low to 1.4 eV too high. These figures are from before hydrogen was tethered to the anions in the melt. The channel's gap, which the barrier for electrons subtracts, is unchecked, as are the density, the permittivity and the bonds.", "properties": {}}, "caveats": ["The barriers rest on the dipoles of the film's faces, which the potential and the assumed amount of hydrogen set, and the standard errors leave that out. The potential feels no long-range field, and nothing keeps a film unpolarised. So a stack's barriers are for the film's middle, between faces whose own can differ by 2 eV. An insulator that is grown on a sheet may meet it quite differently, and its screening of the sheet's gap isn't included.", "A stack has a gap if r²SCAN gives it over 0.3 eV at its one k-point. The others are averaged in, and the mean is unsound if they are the majority.", "By our own rule, a cell is partly crystallised if its cations' strongest Bragg peak is over half a perfect crystal's. Glassy ones have 0.15 to 0.4 of it, and some lie between.", "The hybrid's gaps of these glasses can miss those of real films by about 2 eV either way. Silica's is 9.9 eV against a measured 8.9 (Afanas'ev and Stesmans, 2000).", "The quick quench leaves defects in some films, such as molecules of water, or silicon with under four anions."], "this_stack": {"electron_barrier_ev": 1.82, "hole_barrier_ev": 1.901, "r2scan_gap_at_one_k_point_ev": 1.998}, "mean_of_all_stacks": {"electron_barrier_ev": 1.371, "hole_barrier_ev": 2.355, "percent_with_a_gap": 100.0}, "partly_crystallised": false, "strongest_bragg_peak_of_the_cations": 0.304, "closest_pair_across_without_hydrogen": {"atoms": "Se–O", "angstrom": 2.89}, "hydrogens_on_no_anion": 0, "oxygens_with_two_or_more_hydrogens": 2, "quench_ps": 14.4, "structure_from_learned_potential": {"lattice_angstrom": [[11.46, 0.0, 0.0], [-5.73, 9.924, 0.0], [0.0, 0.0, 23.772]], "sites_fractional": [["Mo", 0.1174, 0.6408, 0.072], ["Se", 0.7852, 0.308, 0.0031], ["Se", 0.7831, 0.3054, 0.1418], ["Mo", 0.285, 0.9737, 0.0709], ["Se", 0.9497, 0.6411, 0.0038], ["Se", 0.9518, 0.6413, 0.1423], ["Mo", 0.1188, 0.1401, 0.0715], ["Se", 0.7844, 0.8061, 0.0024], ["Se", 0.7847, 0.808, 0.142], ["Mo", 0.285, 0.4729, 0.0715], ["Se", 0.9523, 0.1409, 0.0018], ["Se", 0.9519, 0.1391, 0.1412], ["Mo", 0.4484, 0.8037, 0.0699], ["Se", 0.1153, 0.4717, 0.0032], ["Se", 0.1179, 0.4734, 0.1414], ["Mo", 0.4522, 0.3069, 0.0716], ["Se", 0.1173, 0.9733, 0.0019], ["Se", 0.1203, 0.9748, 0.1413], ["Mo", 0.6186, 0.6407, 0.0723], ["Se", 0.2854, 0.307, 0.0018], ["Se", 0.2856, 0.307, 0.141], ["Mo", 0.7864, 0.9733, 0.0711], ["Se", 0.4518, 0.6378, 0.0017], ["Se", 0.4504, 0.6402, 0.141], ["Mo", 0.617, 0.1407, 0.0709], ["Se", 0.2823, 0.8054, 0.0009], ["Se", 0.2852, 0.8074, 0.1406], ["Mo", 0.784, 0.474, 0.073], ["Se", 0.4515, 0.1407, 0.0012], ["Se", 0.4513, 0.1398, 0.1409], ["Mo", 0.9514, 0.8083, 0.0725], ["Se", 0.619, 0.475, 0.0028], ["Se", 0.6172, 0.4735, 0.1421], ["Mo", 0.9501, 0.3052, 0.0724], ["Se", 0.6184, 0.9731, 0.0012], ["Se", 0.6146, 0.9703, 0.1375], ["Zr", 0.6983, 0.0451, 0.3454], ["O", 0.692, 0.3785, 0.881], ["O", 0.9016, 0.808, 0.6611], ["O", 0.4646, 0.4869, 0.3685], ["O", 0.5454, 0.9175, 0.5146], ["O", 0.9243, 0.3068, 0.886], ["O", 0.1847, 0.4606, 0.5777], ["O", 0.6955, 0.9018, 0.6304], ["O", 0.5259, 0.2456, 0.3107], ["O", 0.2097, 0.1533, 0.5587], ["O", 0.8217, 0.3528, 0.7859], ["O", 0.417, 0.2881, 0.6969], ["O", 0.831, 0.2819, 0.4901], ["O", 0.4372, 0.2324, 0.5991], ["O", 0.8954, 0.0607, 0.3462], ["Zr", 0.533, 0.9129, 0.6008], ["O", 0.2002, 0.2902, 0.3617], ["O", 0.4182, 0.0089, 0.4574], ["Zr", 0.7218, 0.8959, 0.8213], ["O", 0.6378, 0.1518, 0.3926], ["Zr", 0.778, 0.6653, 0.7286], ["O", 0.9904, 0.223, 0.558], ["Zr", 0.381, 0.539, 0.5409], ["O", 0.0501, 0.1353, 0.6599], ["Ti", 0.8861, 0.6263, 0.3714], ["Zr", 0.2515, 0.0741, 0.8003], ["Zr", 0.671, 0.5763, 0.4893], ["O", 0.6371, 0.8332, 0.3431], ["O", 0.7882, 0.587, 0.8093], ["Zr", 0.0206, 0.2572, 0.3747], ["Zr", 0.6498, 0.0974, 0.474], ["Zr", 0.1621, 0.605, 0.6137], ["O", 0.7678, 0.8155, 0.7606], ["O", 0.864, 0.2626, 0.3275], ["O", 0.7599, 0.5516, 0.3164], ["Zr", 0.0444, 0.0973, 0.5115], ["O", 0.0929, 0.0125, 0.7474], ["O", 0.5965, 0.1987, 0.7409], ["Ti", 0.862, 0.2245, 0.8217], ["Zr", 0.4034, 0.6951, 0.8365], ["O", 0.4071, 0.996, 0.5855], ["Zr", 0.8205, 0.8854, 0.3946], ["O", 0.4039, 0.4364, 0.6071], ["O", 0.8567, 0.1774, 0.698], ["O", 0.2627, 0.5805, 0.8954], ["O", 0.877, 0.8425, 0.8668], ["Zr", 0.1912, 0.5075, 0.7331], ["O", 0.6822, 0.072, 0.823], ["O", 0.7356, 0.4655, 0.7066], ["Zr", 0.9758, 0.7408, 0.8344], ["O", 0.0214, 0.4674, 0.6793], ["O", 0.5963, 0.6723, 0.5462], ["O", 0.7302, 0.4982, 0.4216], ["O", 0.1827, 0.8885, 0.5094], ["O", 0.4871, 0.9601, 0.3251], ["O", 0.2331, 0.3939, 0.486], ["Zr", 0.591, 0.4127, 0.3542], ["O", 0.6572, 0.6231, 0.6555], ["Zr", 0.744, 0.325, 0.5576], ["O", 0.4419, 0.2666, 0.8105], ["Zr", 0.4358, 0.097, 0.3678], ["Zr", 0.579, 0.4255, 0.6374], ["Zr", 0.4882, 0.6709, 0.3841], ["O", 0.543, 0.8334, 0.774], ["Zr", 0.3652, 0.104, 0.5276], ["O", 0.4712, 0.4554, 0.4862], ["O", 0.6683, 0.2827, 0.6387], ["O", 0.9649, 0.9405, 0.4547], ["O", 0.3744, 0.7242, 0.574], ["O", 0.0997, 0.7501, 0.6168], ["Zr", 0.2577, 0.2404, 0.6354], ["O", 0.5109, 0.9767, 0.6805], ["O", 0.7314, 0.0759, 0.2533], ["Ti", 0.1655, 0.6169, 0.3793], ["O", 0.8451, 0.7065, 0.5391], ["O", 0.3553, 0.5258, 0.7865], ["O", 0.4001, 0.6756, 0.4574], ["Zr", 0.6424, 0.3796, 0.7885], ["Zr", 0.8671, 0.0967, 0.6187], ["O", 0.7154, 0.1182, 0.5787], ["Zr", 0.7589, 0.7764, 0.5969], ["O", 0.7282, 0.9994, 0.4274], ["O", 0.4601, 0.2646, 0.4126], ["Zr", 0.4451, 0.1128, 0.6664], ["O", 0.2205, 0.1178, 0.4586], ["O", 0.1585, 0.635, 0.5162], ["O", 0.9395, 0.808, 0.3639], ["O", 0.6735, 0.71, 0.4294], ["O", 0.5626, 0.4985, 0.7605], ["Zr", 0.3174, 0.3175, 0.4286], ["O", 0.021, 0.6025, 0.3414], ["O", 0.9805, 0.692, 0.4472], ["Zr", 0.085, 0.4983, 0.8607], ["Zr", 0.3419, 0.8055, 0.49], ["O", 0.1593, 0.9167, 0.8499], ["O", 0.6739, 0.4599, 0.5619], ["O", 0.5796, 0.7667, 0.8746], ["Ti", 0.3796, 0.3793, 0.7646], ["O", 0.3165, 0.6412, 0.3435], ["O", 0.1896, 0.6226, 0.796], ["O", 0.2828, 0.6549, 0.6791], ["O", 0.9444, 0.4866, 0.5624], ["O", 0.005, 0.2045, 0.453], ["O", 0.2306, 0.7765, 0.4158], ["O", 0.2384, 0.9929, 0.3598], ["O", 0.2303, 0.3503, 0.708], ["O", 0.2406, 0.0467, 0.6541], ["O", 0.0442, 0.3458, 0.7868], ["O", 0.9965, 0.7402, 0.7487], ["O", 0.3886, 0.8784, 0.8387], ["Zr", 0.047, 0.3901, 0.5052], ["O", 0.9043, 0.9676, 0.5676], ["Zr", 0.0184, 0.6989, 0.5305], ["O", 0.2137, 0.2332, 0.801], ["Zr", 0.0505, 0.1705, 0.7457], ["O", 0.0755, 0.4489, 0.4157], ["Zr", 0.8222, 0.335, 0.7009], ["Zr", 0.0869, 0.8702, 0.6822], ["O", 0.3406, 0.0057, 0.7464], ["O", 0.9072, 0.0854, 0.8088], ["O", 0.9988, 0.6062, 0.8783], ["O", 0.574, 0.2145, 0.5122], ["Zr", 0.1203, 0.9024, 0.4237], ["Zr", 0.516, 0.993, 0.7691], ["H", 0.7948, 0.1676, 0.2427], ["H", 0.4255, 0.8669, 0.316], ["H", 0.8436, 0.3334, 0.3335], ["H", 0.6717, 0.0303, 0.2216], ["H", 0.6748, 0.3029, 0.9045], ["H", 0.9352, 0.9125, 0.8927], ["H", 0.7875, 0.4455, 0.8857], ["H", 0.3021, 0.8722, 0.8466]]}, "structure_after_r2scan": {"lattice_angstrom": [[11.46, 0.0, 0.0], [-5.73, 9.924, 0.0], [0.0, 0.0, 23.772]], "sites_fractional": [["Mo", 0.0668, 0.6136, 0.0711], ["Se", 0.7333, 0.279, 0.0019], ["Se", 0.734, 0.2782, 0.1412], ["Mo", 0.2345, 0.9457, 0.0706], ["Se", 0.8984, 0.6129, 0.0022], ["Se", 0.9006, 0.613, 0.1418], ["Mo", 0.0689, 0.1131, 0.0705], ["Se", 0.7336, 0.7781, 0.0015], ["Se", 0.7347, 0.7808, 0.1422], ["Mo", 0.235, 0.4463, 0.0709], ["Se", 0.9008, 0.112, 0.0005], ["Se", 0.9028, 0.1135, 0.1395], ["Mo", 0.3987, 0.7768, 0.0705], ["Se", 0.0679, 0.4475, 0.0016], ["Se", 0.0673, 0.4463, 0.1406], ["Mo", 0.4006, 0.2792, 0.0712], ["Se", 0.0667, 0.9449, 0.0011], ["Se", 0.0691, 0.947, 0.1409], ["Mo", 0.5683, 0.6131, 0.0725], ["Se", 0.2352, 0.2802, 0.0005], ["Se", 0.2342, 0.2794, 0.1409], ["Mo", 0.7341, 0.9451, 0.0708], ["Se", 0.4039, 0.612, 0.0018], ["Se", 0.3997, 0.6121, 0.1416], ["Mo", 0.5663, 0.1124, 0.0709], ["Se", 0.2332, 0.7785, 0.0003], ["Se", 0.2335, 0.7791, 0.1408], ["Mo", 0.7335, 0.4457, 0.0721], ["Se", 0.4006, 0.1131, 0.0006], ["Se", 0.4002, 0.1121, 0.141], ["Mo", 0.9001, 0.7797, 0.0719], ["Se", 0.5678, 0.4471, 0.002], ["Se", 0.5667, 0.4449, 0.1421], ["Mo", 0.9007, 0.2795, 0.0705], ["Se", 0.5665, 0.9449, 0.0007], ["Se", 0.5644, 0.9435, 0.1391], ["Zr", 0.7134, 0.0526, 0.345], ["O", 0.7114, 0.3983, 0.8808], ["O", 0.9182, 0.8207, 0.6611], ["O", 0.4803, 0.4958, 0.3687], ["O", 0.5606, 0.9267, 0.5151], ["O", 0.9313, 0.3118, 0.8859], ["O", 0.1999, 0.47, 0.5778], ["O", 0.7113, 0.9119, 0.63], ["O", 0.5408, 0.2534, 0.3105], ["O", 0.2238, 0.1614, 0.5594], ["O", 0.8355, 0.3611, 0.7863], ["O", 0.4333, 0.2976, 0.6969], ["O", 0.844, 0.2899, 0.4901], ["O", 0.4506, 0.2416, 0.5993], ["O", 0.9099, 0.0673, 0.3463], ["Zr", 0.5481, 0.9223, 0.6015], ["O", 0.2143, 0.2993, 0.3628], ["O", 0.4329, 0.017, 0.4572], ["Zr", 0.7324, 0.9013, 0.8217], ["O", 0.6532, 0.1605, 0.3923], ["Zr", 0.7939, 0.676, 0.7277], ["O", 0.0064, 0.2334, 0.5585], ["Zr", 0.3956, 0.5477, 0.5411], ["O", 0.0647, 0.1459, 0.6607], ["Ti", 0.9026, 0.6352, 0.3719], ["Zr", 0.267, 0.0846, 0.8018], ["Zr", 0.6862, 0.5844, 0.4897], ["O", 0.6533, 0.8398, 0.3437], ["O", 0.8021, 0.5991, 0.8087], ["Zr", 0.0343, 0.2655, 0.3744], ["Zr", 0.6635, 0.1057, 0.4734], ["Zr", 0.1752, 0.6113, 0.6151], ["O", 0.7771, 0.8222, 0.7599], ["O", 0.8756, 0.2631, 0.3251], ["O", 0.776, 0.5619, 0.3167], ["Zr", 0.0606, 0.1089, 0.5112], ["O", 0.1102, 0.0223, 0.748], ["O", 0.6107, 0.2079, 0.7415], ["Ti", 0.8741, 0.2301, 0.8212], ["Zr", 0.413, 0.7031, 0.8384], ["O", 0.4223, 0.0055, 0.5864], ["Zr", 0.8357, 0.893, 0.395], ["O", 0.4191, 0.4457, 0.6072], ["O", 0.8684, 0.1856, 0.698], ["O", 0.2687, 0.5866, 0.8962], ["O", 0.8871, 0.8527, 0.8668], ["Zr", 0.2037, 0.5145, 0.7343], ["O", 0.6951, 0.0768, 0.8224], ["O", 0.7509, 0.4752, 0.7071], ["Zr", 0.9875, 0.7511, 0.8355], ["O", 0.0353, 0.4743, 0.68], ["O", 0.6111, 0.6806, 0.5464], ["O", 0.7449, 0.5071, 0.4214], ["O", 0.1984, 0.8965, 0.5103], ["O", 0.5017, 0.9667, 0.3261], ["O", 0.2456, 0.3984, 0.4867], ["Zr", 0.6065, 0.4215, 0.3534], ["O", 0.6751, 0.6326, 0.6546], ["Zr", 0.7575, 0.3313, 0.558], ["O", 0.4568, 0.279, 0.8111], ["Zr", 0.4514, 0.1055, 0.368], ["Zr", 0.5931, 0.4345, 0.6372], ["Zr", 0.5038, 0.6795, 0.3845], ["O", 0.5518, 0.8379, 0.7751], ["Zr", 0.3789, 0.1122, 0.5286], ["O", 0.4859, 0.4636, 0.4864], ["O", 0.6794, 0.2905, 0.6393], ["O", 0.9818, 0.9511, 0.4547], ["O", 0.3883, 0.7337, 0.5745], ["O", 0.1133, 0.7569, 0.6177], ["Zr", 0.2725, 0.2494, 0.636], ["O", 0.5254, 0.9853, 0.6811], ["O", 0.7268, 0.0502, 0.2521], ["Ti", 0.1819, 0.626, 0.3801], ["O", 0.86, 0.7145, 0.5391], ["O", 0.3667, 0.5331, 0.7888], ["O", 0.4138, 0.6832, 0.458], ["Zr", 0.6567, 0.391, 0.789], ["Zr", 0.8827, 0.1066, 0.6188], ["O", 0.7299, 0.1281, 0.5796], ["Zr", 0.7753, 0.7867, 0.5964], ["O", 0.742, 0.0072, 0.4272], ["O", 0.4766, 0.2739, 0.412], ["Zr", 0.4605, 0.1234, 0.6671], ["O", 0.2374, 0.1275, 0.459], ["O", 0.1724, 0.6424, 0.5161], ["O", 0.9562, 0.817, 0.3645], ["O", 0.6884, 0.7189, 0.4304], ["O", 0.5766, 0.508, 0.7595], ["Zr", 0.3338, 0.3268, 0.429], ["O", 0.0387, 0.6135, 0.3415], ["O", 0.9952, 0.6995, 0.4478], ["Zr", 0.0915, 0.5047, 0.8619], ["Zr", 0.3567, 0.814, 0.491], ["O", 0.1723, 0.925, 0.8505], ["O", 0.6882, 0.4672, 0.5619], ["O", 0.5889, 0.7725, 0.8753], ["Ti", 0.3938, 0.3894, 0.7655], ["O", 0.3327, 0.6504, 0.344], ["O", 0.1976, 0.6281, 0.7968], ["O", 0.2964, 0.661, 0.6803], ["O", 0.9581, 0.4942, 0.5628], ["O", 0.0152, 0.2123, 0.4527], ["O", 0.246, 0.7848, 0.4167], ["O", 0.2536, 0.0012, 0.3605], ["O", 0.2468, 0.3596, 0.709], ["O", 0.2551, 0.0559, 0.6546], ["O", 0.0559, 0.351, 0.787], ["O", 0.0109, 0.7524, 0.7494], ["O", 0.4001, 0.8867, 0.8392], ["Zr", 0.0603, 0.3987, 0.5049], ["O", 0.9198, 0.9785, 0.5669], ["Zr", 0.0338, 0.7064, 0.5314], ["O", 0.2269, 0.2418, 0.8017], ["Zr", 0.0646, 0.1776, 0.7467], ["O", 0.0895, 0.4572, 0.4158], ["Zr", 0.8342, 0.3428, 0.7016], ["Zr", 0.1026, 0.879, 0.6825], ["O", 0.356, 0.0172, 0.7469], ["O", 0.9201, 0.0914, 0.8089], ["O", 0.0057, 0.6134, 0.8792], ["O", 0.5876, 0.222, 0.5129], ["Zr", 0.1357, 0.9108, 0.4243], ["Zr", 0.5284, 0.9999, 0.7689], ["H", 0.8115, 0.094, 0.2316], ["H", 0.4393, 0.8748, 0.3152], ["H", 0.8528, 0.3334, 0.3233], ["H", 0.6555, 0.9952, 0.2254], ["H", 0.7049, 0.325, 0.9036], ["H", 0.9472, 0.9268, 0.8907], ["H", 0.8053, 0.4711, 0.8842], ["H", 0.3138, 0.8811, 0.8473]]}, "definitions": "The barrier for holes is the channel's valence edge less the insulator's, and that for electrons is the insulator's conduction edge less the channel's. By our own rule, the glass's valence edge passes over one filled level for every 20 anions, which in oxides usually puts it 0.2 to 0.7 eV under the highest, and with nitrogen can put it further. Its conduction edge passes over up to as many empty levels that are spread over fewer than ten atoms.", "run_times": ["r²SCAN and HSE06 on the channel in our DFT code, 2 runs (3 to 12 atoms): 10 to 58 s each on 16 vCPUs (AMD EPYC).", "melt, quench and vibrations of the glass with PET-MAD, 6 runs (99 atoms): 1,673 to 2,534 s each on 4 vCPUs (AMD EPYC, Intel Xeon).", "r²SCAN relaxation of the glass in our DFT code, 6 runs (99 atoms): 88 to 442 s each on 16 vCPUs (AMD EPYC, Intel Xeon).", "levels of the glass in our DFT code, once with HSE06 and twice with dielectric-dependent PBE0, 6 runs (99 atoms): 208 to 513 s each on 16 vCPUs (AMD EPYC, Intel Xeon).", "melt and quench of the film with PET-MAD, 16 runs (132 atoms): 1,542 to 2,679 s each on 4 vCPUs (AMD EPYC).", "relaxation of the sheet on the film with PET-MAD and D3, 16 runs (168 atoms): 608 to 863 s each on 4 vCPUs (AMD EPYC).", "r²SCAN+rVV10 relaxation of the stack in our DFT code, 16 runs (168 atoms): 90 to 227 s each on 16 vCPUs (AMD EPYC, Intel Xeon)."]}